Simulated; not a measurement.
{"formula": "Hg2O(NO3)", "space_group": "P2_1/c", "property": "relaxed structure and formation energy", "method": {"name": "r²SCAN+rVV10", "program": "dft", "known_error": "On layered crystals in our tests, it missed measured formation enthalpies by 0.08 eV per atom and volumes by 1.9% on average. Its competing phases and elements may have used any of our builds. Put on one zero, their energies agreed within 0.13 meV per atom in nine of ten, but about one magnetic run in fifty ended in another state."}, "notes": ["A learned potential took the relaxation's first steps, and DFT finished it. No distortion of lower symmetry was looked for, except any that an order of spins or orbitals brings, so the crystal may be unstable against one.", "The values with spin–orbit coupling rest on a further run, with no atom moved. All the others leave it out.", "The hull is built from a list of measured and predicted phases of these elements, in the same method. Most of those were relaxed by a learned potential and then loosely by DFT, which in a few left the potential's cell as it was.", "A label such as Hg1 counts that element's sites, in the structure's order.", "The formation energy is relative to solid Hg, N₂ molecules and O₂ molecules.", "Our list of phases has no other structure of this formula, so none was compared.", "The gap in r²SCAN+rVV10 is typically 20 to 30% too narrow, by our tests."], "values": {"formation_energy_eV_per_atom": -0.429, "energy_above_hull_meV_per_atom": 0, "cohesive_energy_eV_per_atom": 2.95, "band_gap_eV": 1.81, "gap_is_direct": true, "least_direct_gap_eV": 1.81, "density_g_per_cm3": 7.75, "volume_Å3_per_atom": 14.67, "magnetic_order": "none", "formation_energy_with_spin_orbit_eV_per_atom": -0.423, "band_gap_with_spin_orbit_eV": 1.83, "least_direct_gap_with_spin_orbit_eV": 1.83, "dimensions_of_bonding": 2, "is_polar": false, "nearest_neighbours_Å": {"N–O": 1.24, "Hg–O": 2.05}, "neighbours": {"Hg1": "8 O (2 at 2.05 to 2.07 and 6 at 2.73 to 2.95 Å, the nearest two 172° apart)", "Hg2": "5 O (1 at 2.16 and 4 at 2.72 to 2.92 Å) and 1 Hg at 2.53 Å [2 more O at 3.19 to 3.29 Å]", "N": "3 O (1 at 1.24, 1 at 1.25 and 1 at 1.27 Å)", "O1": "4 Hg (3 at 2.05 to 2.16 and 1 at 2.72 Å)", "O2": "1 N at 1.25 Å and 2 Hg at 2.80 and 2.86 Å", "O3 and O4": "1 N at 1.24 to 1.27 Å and 1 Hg at 2.73 to 2.84 Å (N–O–Hg 103 to 123°)"}, "shortest_distances_of_other_pairs_Å": {"Hg–N": 3.27}, "lowest_mixture_of_other_formulas": [{"formula": "Hg3O2(NO3)2", "space_group": "Pbca", "share_of_atoms": 0.743, "formation_energy_eV_per_atom": -0.425, "structure_is_from": "the Materials Project"}, {"formula": "HgO", "space_group": "Pnma", "share_of_atoms": 0.229, "formation_energy_eV_per_atom": -0.448, "structure_is_from": "the Materials Project"}, {"formula": "N2", "space_group": "P4_2/mnm", "share_of_atoms": 0.029, "formation_energy_eV_per_atom": -0.047, "structure_is_from": "the Materials Project"}], "energy_above_that_mixture_meV_per_atom": -10}, "structure": {"cell": {"a": 5.532, "b": 6.649, "c": 11.378, "beta": 101.06}, "sites": [["Hg", "4e", 0.0029, 0.1846, 0.2605], ["Hg", "4e", 0.3249, 0.5179, 0.5564], ["N", "4e", 0.4476, 0.0263, 0.6363], ["O", "4e", 0.0153, 0.5539, 0.6453], ["O", "4e", 0.2396, 0.1041, 0.6024], ["O", "4e", 0.3658, 0.5946, 0.8953], ["O", "4e", 0.4673, 0.6265, 0.2047]], "relaxed_in": "r²SCAN+rVV10", "before_relaxation": {"source": "a calculated one from the Materials Project", "space_group": "P2_1/c", "cell": {"a": 5.579, "b": 6.697, "c": 11.664, "beta": 99.7}, "sites": [["Hg", "4e", 0.0003, 0.192, 0.2595], ["Hg", "4e", 0.3238, 0.5128, 0.5565], ["N", "4e", 0.4579, 0.0214, 0.6388], ["O", "4e", 0.0136, 0.5468, 0.6459], ["O", "4e", 0.2529, 0.1019, 0.608], ["O", "4e", 0.3553, 0.5877, 0.8942], ["O", "4e", 0.4744, 0.6316, 0.205]]}}, "notes_on_the_results": {"notes": ["Through its 8 O, Hg1 shares faces with 3 Hg, edges with 1 Hg and 2 N, and corners with 7 Hg and 2 N. Through its 5 O, Hg2 shares a face with 1 Hg, edges with 2 Hg, and corners with 7 Hg (Hg–O–Hg 97 to 146°) and 3 N. Through its 3 O, N shares edges with 2 Hg, and corners with 5 Hg.", "The strongest bonds, judged by their lengths, form layers and separate NO₃ groups, and the shortest contact between those is Hg–O at 2.72 Å. That joins two of one kind of part, and not parts of different kinds.", "No moments survive from a start with parallel spins.", "The band gap is direct, at the zone-boundary point k = (0.5, 0, 0). Here k is in the reciprocal axes of the conventional cell."]}, "run_times": {"relaxation_and_ground_state": ["r²SCAN+rVV10 single point (28 atoms, 24 k-points, spin-polarised): 13 s on 16 vCPUs (AMD EPYC).", "r²SCAN+rVV10 single point (28 atoms, 16 k-points): 18 s on 4 vCPUs (AMD EPYC).", "r²SCAN+rVV10 relaxation, 2 runs (28 atoms): 18 s (24 k-points, 10 steps) and 20 s (108 k-points, 2 steps) on 16 vCPUs (AMD EPYC).", "r²SCAN+rVV10 single point with band energies, 3 runs (28 atoms, 24 k-points): from 7 s (bands at 10 k-points) to 14 s (bands at 75 k-points) on 16 vCPUs (AMD EPYC), summing to 31 s.", "r²SCAN+rVV10+SOC single point with band energies (28 atoms, 16 k-points, bands at 11 k-points): 21 s on 16 vCPUs (AMD EPYC).", "Together these used 29 vCPU-minutes."]}}